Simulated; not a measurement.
{"formula": "BaLaAlSe4", "space_group": "P2_1/m", "property": "band gap", "method": {"name": "HSE06, without phonons or spin–orbit coupling, but for the values that name the coupling", "program": "dft", "known_error": "In our tests on 150 semiconductors to which it gave 1 to 4 eV, HSE06 missed the measured gap by 0.3 eV on average, and was up to about 1 eV too narrow in ionic ones."}, "notes": ["HSE06's band edges were sought on its k-mesh, at points where the ground state's bands lie at or near their edges, and where its own levels pointed to a narrower gap. So a place that symmetry doesn't fix is usually taken from those bands, and is only rough.", "Coordinates of k are in the reciprocal axes of the conventional cell."], "values": {"band_gap_eV": 2.04, "gap_type": "indirect", "valence_top_at": "Γ", "conduction_bottom_at": "zone-boundary point k = (0.5, 0, 0)", "least_direct_gap_eV": 2.33, "least_direct_gap_at": "near k = (0.42, 0, −0.01)", "band_gap_with_spin_orbit_eV": 2.0}, "structure": {"cell": {"a": 6.908, "b": 6.964, "c": 8.811, "beta": 107.99}, "sites": [["Ba", "2e", 0.241, 0.25, 0.4353], ["La", "2e", 0.2715, 0.25, 0.9454], ["Al", "2e", 0.7236, 0.25, 0.8129], ["Se", "2e", 0.9174, 0.25, 0.6347], ["Se", "2e", 0.9217, 0.25, 0.0836], ["Se", "4f", 0.4904, 0.5088, 0.764]], "relaxed_in": "r²SCAN+rVV10", "starting_structure": "a calculated one from the Alexandria database"}, "ground_state": {"method": "r²SCAN+rVV10", "program": "dft", "energy_above_hull_meV_per_atom": 8, "band_gap_eV": 1.66, "magnetic_order": "none"}, "notes_on_the_results": {"notes": ["The gap with spin–orbit coupling is HSE06's, less the 0.04 eV that the coupling takes from the gap in r²SCAN on this structure."]}, "run_times": {"this_property": ["HSE06 single point with band energies (14 atoms, 24 k-points, bands at 3 k-points): 35 s on 16 vCPUs (AMD EPYC).", "r²SCAN single point, 2 runs (14 atoms): 12 s (24 k-points) and 29 s (96 k-points) on 4 vCPUs (AMD EPYC).", "r²SCAN single point with band energies (14 atoms, 24 k-points, bands at 76 k-points): 17 s on 16 vCPUs (AMD EPYC).", "r²SCAN single point with band energies, 2 runs (14 atoms, 24 k-points, bands at 22 k-points): 20 s each on 4 vCPUs (AMD EPYC).", "r²SCAN+SOC single point with band energies (14 atoms, 24 k-points, with a search for the band edges over many further k-points): 22 s on 16 vCPUs (AMD EPYC).", "Together these used 25 vCPU-minutes.", "Of these, the runs added for a study of the band edges with spin–orbit coupling (methods run: r²SCAN, r²SCAN+SOC) used 16 vCPU-minutes.", "A calculation may also rest on runs that weren't added for it."]}}